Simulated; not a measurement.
{"formula": "Cd(IO3)2", "space_group": "P2_12_12_1", "property": "electric field gradients and quadrupole couplings", "method": {"name": "r²SCAN+rVV10", "program": "dft", "known_error": "In our tests on 74 crystals, 83 quadrupole couplings of various elements lay typically 10% from the measured ones, and within 25% four times in five, though small ones can be far off."}, "notes": ["The gradients are for atoms at rest. Vzz is the tensor's principal value of largest size. A coupling is the size of eQVzz/h, for the isotope's tabulated quadrupole moment Q (Stone, IAEA, INDC(NDS)-0833, 2021). A site's number counts its element's sites in the structure's order.", "Spin–orbit coupling is left out, which can move the gradients at and beside I. In our tests it moved some heavy elements' by next to nothing, and Bi's in Bi₂Se₃ by over half.", "The remaining notes are on the crystal's structure and ground state.", "A real form can lie above another if it is made at high pressure or temperature. DFT can also misrank two forms, as r²SCAN puts rutile above anatase, and hcp Co above bcc.", "The gap in r²SCAN+rVV10 is typically 20 to 30% too narrow, by our tests."], "structure": {"cell": {"a": 5.534, "b": 5.833, "c": 17.258}, "sites": [["Cd", "4a", 0.2071, 0.1744, 0.0936], ["I", "4a", 0.0367, 0.86, 0.9226], ["I", "4a", 0.2492, 0.7239, 0.2896], ["O", "4a", 0.0176, 0.0411, 0.2095], ["O", "4a", 0.0431, 0.4749, 0.837], ["O", "4a", 0.0449, 0.6039, 0.5156], ["O", "4a", 0.108, 0.4936, 0.6627], ["O", "4a", 0.1388, 0.8786, 0.3759], ["O", "4a", 0.2237, 0.1852, 0.5478]], "relaxed_in": "r²SCAN+rVV10", "starting_structure": "a measured one from the Crystallography Open Database"}, "values": {"sites": {"Cd": {"Vzz_1e21_V_per_m2": -2.74, "asymmetry": 0.34}, "I1": {"Vzz_1e21_V_per_m2": -55.0, "asymmetry": 0.02, "Vzz_axis": "at 51° to its shortest bond (to O)", "isotope": "127I", "quadrupole_coupling_size_MHz": 915, "highest_NQR_line_MHz": 275}, "I2": {"Vzz_1e21_V_per_m2": -55.6, "asymmetry": 0.08, "Vzz_axis": "at 54° to its shortest bond (to O)", "isotope": "127I", "quadrupole_coupling_size_MHz": 925, "highest_NQR_line_MHz": 277}, "O1": {"Vzz_1e21_V_per_m2": 14.7, "asymmetry": 0.27, "isotope": "17O", "quadrupole_coupling_size_MHz": 9.07, "highest_NQR_line_MHz": 2.68}, "O2": {"Vzz_1e21_V_per_m2": 13.7, "asymmetry": 0.29, "isotope": "17O", "quadrupole_coupling_size_MHz": 8.49, "highest_NQR_line_MHz": 2.51}, "O3": {"Vzz_1e21_V_per_m2": 14.7, "asymmetry": 0.42, "isotope": "17O", "quadrupole_coupling_size_MHz": 9.13, "highest_NQR_line_MHz": 2.65}, "O4": {"Vzz_1e21_V_per_m2": 13.5, "asymmetry": 0.16, "isotope": "17O", "quadrupole_coupling_size_MHz": 8.34, "highest_NQR_line_MHz": 2.49}, "O5": {"Vzz_1e21_V_per_m2": 13.3, "asymmetry": 0.52, "isotope": "17O", "quadrupole_coupling_size_MHz": 8.25, "highest_NQR_line_MHz": 2.36}, "O6": {"Vzz_1e21_V_per_m2": 13.3, "asymmetry": 0.28, "isotope": "17O", "quadrupole_coupling_size_MHz": 8.25, "highest_NQR_line_MHz": 2.44}}}, "ground_state": {"method": "r²SCAN+rVV10", "program": "dft", "energy_above_hull_meV_per_atom": 6, "magnetic_order": "none"}, "notes_on_the_results": {"notes": ["By Löwdin's projections, I1's p orbital along the axis of Vzz holds 1.13 electrons, and the two across it 0.84 each on average; I2's p orbital along the axis of Vzz holds 1.14 electrons, and the two across it 0.84 each on average. These counts move charge from anions to cations, so they compare only between sites with like neighbours, and to about 0.03 electron. In our tests such counts followed large changes of a gradient, but not always those of about 10%.", "The remaining notes are on the crystal's structure and ground state.", "The crystal lies 6 meV per atom above another structure of this formula, one from the Materials Project in space group Pca2_1."]}, "run_times": {"this_property": ["r²SCAN+rVV10 single point with electric field gradients (36 atoms, 80 k-points): 33 s on 16 vCPUs (AMD EPYC).", "r²SCAN+rVV10 single point (36 atoms, 80 k-points): 53 s on 16 vCPUs (AMD EPYC).", "Together these used 23 vCPU-minutes."]}}